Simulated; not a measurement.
{"formula": "SrLaGaO4", "space_group": "I4mm", "property": "point defect", "of": {"defect": "Ga vacancy"}, "method": {"name": "HSE06 supercell at one k-point, with the atoms held where r²SCAN left them after a search in PBEsol, and corrected for its size", "program": "VASP 6.6.1, with our DFT code for the band gap and the permittivities, and pydefect 0.10.1 for the correction", "known_error": "This sort of defect wasn't checked systematically, but donors' levels deeper than 0.1 eV were 0.3 eV from measured ones on average, and anion vacancies' 0.5 eV; it binds localised holes less deeply than our study in r²SCAN, by up to 2 eV in the widest gaps."}, "notes": ["Charges from +3 to −3 were calculated, in a supercell of 63 atoms whose images lie 10.3 Å apart. There, at one mean-value k-point, away from Γ, VASP relaxed 52 defect structures with PBEsol, and then, with r²SCAN, the best at each charge that the defect held. A relaxation stops, often at its first step in the second functional, once it is predicted to gain under 4 meV more in the first or 8 meV in the second, and that gain is counted. One that runs out of steps may have up to 50 meV left. The size correction (after Kumagai and Oba) uses a static permittivity of 21 to 29 by axis.", "At a charge of −1 or above, the vacancy's holes can bond the anions around it in many ways. So further starting structures brought those anions together, or moved one towards the empty site. The most promising new structures, if any, were also relaxed in r²SCAN, and count where it finds them clearly lower. A still lower one isn't ruled out. Much of the conduction-band bottom lies on La, whose 4f levels r²SCAN misplaces, so the defect's levels are less sure than usual.", "The remaining notes are on the crystal's structure and ground state.", "The gap in r²SCAN is typically 20 to 30% too narrow, by our tests."], "caution": "Some of these results are doubtful; see the notes after them.", "structure": {"cell": {"a": 3.849, "c": 12.575}, "sites": [["Sr", "2a", 0, 0, 0], ["La", "2a", 0, 0, 0.2836], ["Ga", "2a", 0, 0, 0.6353], ["O", "2a", 0, 0, 0.4739], ["O", "2a", 0, 0, 0.8068], ["O", "4b", 0, 0.5, 0.147]], "relaxed_in": "r²SCAN", "starting_structure": "a calculated one from the Materials Project"}, "values": {"host_band_gap_eV": 4.79, "stable_charges": null, "transition_levels": [{"charges": "+3/+1", "above_valence_band_eV": null, "below_conduction_band_eV": null}, {"charges": "+1/-1", "above_valence_band_eV": null, "below_conduction_band_eV": null}, {"charges": "-1/-3", "above_valence_band_eV": 1.59, "below_conduction_band_eV": 3.19}]}, "ground_state": {"method": "r²SCAN", "program": "our DFT code", "energy_above_hull_meV_per_atom": 0, "magnetic_order": "none"}, "notes_on_the_results": {"notes": ["VASP then ran HSE06 on seven of the defect's structures and on the perfect cell, with the atoms held. Those are the states that were stable in r²SCAN or might become so, and the hybrid hasn't tested any other charge. The valence-band top is the perfect cell's highest level, moved by r²SCAN's step from its k-point to the true top, and the gap of 4.8 eV is HSE06's by our DFT code.", "As the Fermi level rises through the gap, the defect's charge seems to go from +3 to +1, then −1, then −3. (+3/+1) isn't settled, and came out 0.52 eV above the valence-band top and 4.26 eV below the conduction-band bottom. It takes more than one electron at once (negative U), and there the charge +2 lies 0.22 eV higher. (+1/−1) isn't settled: at a charge of 0, its hole might trap itself in so polar a crystal, and no distortion that would trap it was calculated. Whatever that state's energy, the charges +1 and −1 cross 1.43 eV above the valence-band top and 3.36 eV below the conduction-band bottom, so the acceptor level is at least that deep. The charge of +1 may not be stable at all, since the state at a charge of 0 may lie lower. (−1/−3) lies 1.59 eV above the valence-band top and 3.19 eV below the conduction-band bottom. It takes more than one electron at once, but there the charge −2 lies 0.02 eV higher, so near that a negative U isn't shown.", "Counting from the valence-band top, the study from r²SCAN's energies, in the same gap, has (+3/+1) at 0.60 eV; (+1/−2) unsettled at 1.28 eV; (−2/−3) at 1.91 eV. That study's energy at a charge of −2 isn't plain r²SCAN's, whose self-interaction tends to spread a carrier. The trapped hole's energy is taken from its orbital, as calculated in the same structure without that carrier. Not all of that study's levels are settled.", "At a charge of −3, its 6 nearest O (at first 1.93 to 2.16 Å away) move about 0.15 Å outwards. At a charge of −1, its 6 nearest O (at first 1.93 to 2.16 Å away) move by up to 0.2 Å outwards and 0.2 Å inwards, and two O have formed a bond of 1.50 Å. At a charge of +1, one O atom nearby moves 1.5 Å, and then has 2 O at 1.47 Å. At a charge of +3, one O atom nearby moves 2.1 Å, into the empty site, and then has 3 O at 1.46 to 1.51 Å.", "At a charge of +3, HSE06 leaves a force of 1.6 eV/Å, net of any in the perfect cell, on an atom, so that state might gain up to some tenths of an eV by relaxing. With self-interaction taken out, the study in r²SCAN traps a hole 1.91 eV from the valence-band top, at a charge of −2. Methods can differ by half an eV or more on such a carrier, even on one structure.", "At a charge of +3 it has in effect become O on Ga's site beside a vacancy of O. No barrier to that change was calculated, so a plain vacancy may persist, with other levels. Only the nearest neighbours are listed, so longer bonds may be left out.", "HSE06 often makes so wide a gap too narrow, by a few tenths of an eV or, in the widest, by over 2 eV, so levels may lie further from one edge or both than is given, and one just inside the true gap may be missed."]}, "run_times": {"this_property": ["Our DFT code, r²SCAN single point (7 atoms, 100 k-points): 5 s on 4 vCPUs (Intel Xeon).", "Our DFT code, HSE06 single point with band energies (7 atoms, 75 k-points, bands at 4 k-points): 23 s on 16 vCPUs (Intel Xeon).", "Our DFT code, r²SCAN single point with band energies (7 atoms, 243 k-points, bands at 4 k-points): 5 s on 4 vCPUs (Intel Xeon).", "Our DFT code, r²SCAN DFPT Γ-point phonons, permittivity and Born charges with their ground state (7 atoms, 100 k-points, further k-points of its own for the field's response): 29 s on 4 vCPUs (AMD EPYC).", "pydefect, finite-size charge corrections, 72 runs: 1 to 5 s each on 4 vCPUs, summing to 2.5 min.", "Its runs, timed or not, include those on the perfect crystal, and the semilocal search for the defect's structures."]}}